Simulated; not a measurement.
{"formula": "MgNi5Al4", "space_group": "P4/mmm", "property": "electric field gradients and quadrupole couplings", "method": {"name": "r²SCAN", "program": "our DFT code", "known_error": "In our tests on 74 crystals, 83 quadrupole couplings of various elements lay typically 10% from the measured ones, and within 25% four times in five, though small ones can be far off."}, "notes": ["The gradients are for atoms at rest. Vzz is the tensor's principal value of largest size. A coupling is the size of eQVzz/h, for the isotope's tabulated quadrupole moment Q (Stone, IAEA, INDC(NDS)-0833, 2021). A site's number counts its element's sites in the structure's order."], "caution": "Some of these results are doubtful; see the notes after them.", "structure": {"cell": {"a": 2.865, "c": 14.799}, "sites": [["Mg", "1a", 0, 0, 0], ["Ni", "1d", 0.5, 0.5, 0.5], ["Ni", "2h", 0.5, 0.5, 0.1179], ["Ni", "2h", 0.5, 0.5, 0.3076], ["Al", "2g", 0, 0, 0.2088], ["Al", "2g", 0, 0, 0.4034]], "relaxed_in": "r²SCAN", "starting_structure": "a calculated one from the Alexandria database"}, "values": {"sites": {"Mg": {"Vzz_1e21_V_per_m2": -0.39, "asymmetry": 0.0, "isotope": "25Mg", "quadrupole_coupling_size_MHz": 1.87, "highest_NQR_line_MHz": 0.56}, "Ni1": {"Vzz_1e21_V_per_m2": 0.11, "asymmetry": 0.0, "isotope": "61Ni", "quadrupole_coupling_size_MHz": 0.446, "highest_NQR_line_MHz": 0.223}, "Ni2": {"Vzz_1e21_V_per_m2": -0.27, "asymmetry": 0.0, "isotope": "61Ni", "quadrupole_coupling_size_MHz": 1.05, "highest_NQR_line_MHz": 0.525}, "Ni3": {"Vzz_1e21_V_per_m2": -0.25, "asymmetry": 0.0, "isotope": "61Ni", "quadrupole_coupling_size_MHz": 0.987, "highest_NQR_line_MHz": 0.493}, "Al1": {"Vzz_1e21_V_per_m2": -0.02}, "Al2": {"Vzz_1e21_V_per_m2": 0.02}}}, "ground_state": {"method": "r²SCAN", "program": "our DFT code", "energy_above_hull_meV_per_atom": 4, "magnetic_order": "none"}, "notes_on_the_results": {"notes": ["By Löwdin's projections, Al1's p orbital along the axis of Vzz holds 0.94 electrons, and the two across it 0.83 each on average; Al2's p orbital along the axis of Vzz holds 0.83 electrons, and the two across it 0.82 each on average. These counts move charge from anions to cations, so they compare only between sites with like neighbours, and to about 0.03 electron. In our tests an imbalance of under 0.2 electron followed the gradient poorly.", "The gradient at Ni1, Ni2 and Ni3 is less sure than the known error says. In our repeats of gradients over 0.3 × 10²¹ V/m² that passed our other checks, our DFT code's and VASP's sizes differed by over a quarter at 17 of 48 sites of Ni and 12 of 44 of Ir, against 4% of all others.", "At Mg, Ni1, Ni2 and Ni3, a coarser mesh of k-points may change the gradient by up to a quarter, or by 0.04 × 10²¹ V/m² where it is small.", "At Al1 the asymmetry comes out as 0.00, with Vzz along c, and 27Al's coupling and highest NQR line as 0.072 and 0.021 MHz. Only Vzz is given as a value, and it shows only that the gradient is near zero, since in a metal so small a one may be mostly the k-mesh's noise.", "At Al2 the asymmetry comes out as 0.00, with Vzz along c, and 27Al's coupling and highest NQR line as 0.054 and 0.016 MHz. Only Vzz is given as a value, and it shows only that the gradient is near zero, since in a metal so small a one may be mostly the k-mesh's noise."]}, "run_times": {"this_property": ["Our DFT code, r²SCAN single point with electric field gradients (10 atoms, 3,136 k-points): 26 s on 16 vCPUs (AMD EPYC).", "Our DFT code, r²SCAN single point with electric field gradients (10 atoms, 1,452 k-points): 33 s on 4 vCPUs (AMD EPYC).", "Our DFT code, r²SCAN single point (10 atoms, 864 k-points): 30 s on 4 vCPUs (AMD EPYC).", "Together these used 11 vCPU-minutes."]}}